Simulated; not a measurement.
{"formula": "SrCuMnSe3", "space_group": "Cmcm", "property": "relaxed structure and formation energy", "method": {"name": "r²SCAN", "program": "dft", "known_error": "On magnetic metals in our tests, it missed measured formation enthalpies by 0.08 eV per atom and volumes by 2% on average. Its competing phases and elements may have used any of our builds. Put on one zero, their energies agreed within 0.13 meV per atom in nine of ten, but about one magnetic run in fifty ended in another state."}, "notes": ["A learned potential took the relaxation's first steps, and DFT finished it. No distortion of lower symmetry was looked for, except any that an order of spins or orbitals brings, so the crystal may be unstable against one.", "The hull is built from a list of measured and predicted phases of these elements, in the same method. Most of those were relaxed by a learned potential and then loosely by DFT, which in a few left the potential's cell as it was.", "In our tests the cohesive energies of 22 transition metals missed by 0.4 eV per atom on average, and a compound carries its elements' errors in proportion.", "The states at the Fermi level are averaged over about 0.1 eV.", "A label such as Se1 counts that element's sites, in the structure's order.", "Our list of phases has no other structure of this formula, so none was compared.", "Without a U, r²SCAN can turn an insulating sulfide or selenide with moments into a metal, as r²SCAN did GaV₄S₈ in our tests, though most such metals had no gap in HSE06 either.", "r²SCAN can give a metal moments that are too large, or that the real one lacks, and can choose the wrong order."], "structure": {"cell": {"a": 3.98, "b": 13.254, "c": 9.942}, "sites": [["Sr", "4c", 0, 0.2475, 0.25], ["Cu", "4c", 0, 0.5345, 0.25], ["Mn", "4a", 0, 0, 0], ["Se", "4c", 0, 0.9319, 0.25], ["Se", "8f", 0, 0.3655, 0.5479]], "relaxed_in": "r²SCAN", "before_relaxation": {"source": "a calculated one from the Alexandria database", "space_group": "Cmcm", "cell": {"a": 3.987, "b": 13.266, "c": 9.936}, "sites": [["Sr", "4c", 0, 0.2455, 0.25], ["Cu", "4c", 0, 0.5352, 0.25], ["Mn", "4a", 0, 0, 0], ["Se", "4c", 0, 0.9309, 0.25], ["Se", "8f", 0, 0.3665, 0.544]]}}, "values": {"formation_energy_eV_per_atom": -1.115, "energy_above_hull_meV_per_atom": 63, "cohesive_energy_eV_per_atom": 3.87, "band_gap_eV": 0.0, "states_at_fermi_level_per_eV_per_atom": 0.45, "unenhanced_sommerfeld_coefficient_mJ_per_K2_per_mol_of_atoms": 1.07, "density_g_per_cm3": 5.61, "volume_Å3_per_atom": 21.86, "magnetic_order": "ferromagnetic", "kind_of_order_is_decided_in_this_method": true, "net_moment_μB_per_formula_unit": 4.02, "dimensions_of_bonding": 3, "is_polar": false, "nearest_neighbours_Å": {"Cu–Se": 2.41, "Mn–Se": 2.64, "Sr–Se": 3.15}, "neighbours": {"Sr": "8 Se (2 at 3.15, 4 at 3.20 and 2 at 3.35 Å)", "Cu": "4 Se at 2.41 Å [CuSe₄ tetrahedron]", "Mn": "6 Se (2 at 2.64 and 4 at 2.71 Å) [MnSe₆ octahedron, angles 86 to 94°]", "Se1": "2 Cu at 2.41 Å, 2 Mn at 2.64 Å and 2 Sr at 3.15 Å", "Se2": "1 Cu at 2.41 Å, 2 Mn at 2.71 Å and 3 Sr (2 at 3.20 and 1 at 3.35 Å)"}, "shortest_distances_of_other_pairs_Å": {"Cu–Mn": 3.22, "Sr–Cu": 3.45, "Sr–Sr": 3.98, "Cu–Cu": 3.98, "Mn–Mn": 3.98}, "lowest_mixture_of_other_formulas": [{"formula": "SrSe", "space_group": "Fm-3m", "share_of_atoms": 0.333, "formation_energy_eV_per_atom": -2.376, "structure_is_from": "the Materials Project"}, {"formula": "CuMn2Se4", "space_group": "Fd-3m", "share_of_atoms": 0.292, "formation_energy_eV_per_atom": -0.651, "structure_is_by_analogy": true}, {"formula": "Cu3Se2", "space_group": "P-42_1m", "share_of_atoms": 0.208, "formation_energy_eV_per_atom": -0.191, "structure_is_from": "the Materials Project"}, {"formula": "MnSe", "space_group": "F-43m", "share_of_atoms": 0.167, "formation_energy_eV_per_atom": -0.94, "structure_is_from": "the Materials Project"}], "energy_above_that_mixture_meV_per_atom": 63}, "notes_on_the_results": {"notes": ["Through its 8 Se, Sr shares faces with 2 Sr, edges with 4 Sr, 3 Cu and 6 Mn, and corners with 4 Cu and 4 Mn. Through its 4 Se, Cu shares edges with 3 Sr and 4 Mn, and corners with 4 Sr and 2 Cu (Cu–Se–Cu 111°). Through its 6 Se, Mn shares edges with 6 Sr, 4 Cu and 2 Mn, and corners with 4 Sr and 2 Mn (Mn–Se–Mn 140°).", "The formation energy is relative to fcc Sr (ferromagnetic in r²SCAN, unlike the real metal; the moments lower that metal by about 8 meV per Sr atom), fcc Cu, antiferromagnetic δ-Mn (lower in r²SCAN than its usual form) and trigonal Se.", "The MnSe in the mixture lies 40 meV per atom below its usual form, which is in space group Fm-3m (COD 1541251)."]}, "run_times": {"relaxation_and_ground_state": ["The learned potential PET-OMat, first guess at the structure, which DFT may not use (12 atoms): 8 s on 4 vCPUs (Intel Xeon).", "r²SCAN single point, 3 runs (spin-polarised): from 18 s (12 atoms, 48 k-points) to 28 s (24 atoms, 20 k-points) on 4 vCPUs, summing to 69 s.", "r²SCAN single point, 17 runs (spin-polarised): from 10 s (12 atoms, 160 k-points, light settings) to 96 s (48 atoms, 160 k-points) on 16 vCPUs (AMD EPYC), summing to 9.5 min.", "r²SCAN relaxation, 5 runs (spin-polarised): from 23 s (12 atoms, 160 k-points, 5 steps) to 1.8 min (48 atoms, 42 k-points, 5 steps) on 16 vCPUs (AMD EPYC), summing to 4.7 min.", "r²SCAN single point with band energies, 2 runs (12 atoms, 640 k-points, spin-polarised): 30 s (bands at 10 k-points) and 46 s (bands at 168 k-points) on 16 vCPUs (AMD EPYC).", "Together these used 4.2 vCPU-hours."]}}